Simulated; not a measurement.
{"formula": "Cs3Mn2I8", "space_group": "R-3m", "property": "magnetocrystalline anisotropy and orbital moments", "method": {"name": "r²SCAN with spin–orbit coupling, by second variation with a local stand-in for r²SCAN's exchange–correlation kernel in the spins' response", "program": "dft", "known_error": "On 20 ferromagnetic metals in our tests, given their measured structures and orders, it had the measured easy direction for 15 and the anisotropy constant within a factor of two for 10, but another order can reverse its sign."}, "notes": ["These values belong to the calculated collinear order, which may well not be the real one, and another order would have others.", "The finest k-mesh has 864 points, with 315 empty bands and a smearing of 0.1 eV.", "An element's sites are numbered as they come in the structure.", "The remaining notes are on the crystal's structure and ground state.", "r²SCAN+U+rVV10 can choose the wrong magnetic order, or give one to a crystal that really has none."], "caution": "The crystal's structure or ground state is in some doubt; see the notes after the results.", "values": {"anisotropy_constant_MJ_per_m3": null}, "structure": {"cell": {"a": 8.031, "c": 32.148}, "sites": [["Cs", "3a", 0, 0, 0], ["Cs", "6c", 0, 0, 0.2061], ["Mn", "6c", 0, 0, 0.4031], ["I", "6c", 0, 0, 0.3206], ["I", "18h", 0.1592, 0.8408, 0.1046]], "relaxed_in": "r²SCAN+U+rVV10 (U = 1.7 eV on Mn)", "starting_structure": "a calculated one from the Alexandria database"}, "ground_state": {"method": "r²SCAN+U+rVV10", "program": "dft", "energy_above_hull_meV_per_atom": 76, "magnetic_order": "ferromagnetic", "kind_of_order_is_decided_in_this_method": false}, "notes_on_the_results": {"notes": ["None of the figures below is given as a value, since it is an oxide or a halide that comes out as a metal, which is often false and then spoils the anisotropy.", "Spin–orbit coupling is added to the collinear state by second variation. In r²SCAN the spin moments within atomic spheres are Mn 4.26, I2 −0.03 μB. This calculation leaves out the U, so its moments and gap differ from the ground state's. The net spin moment gives μ₀M = 0.18 T.", "The easy axis comes out as c. Spins at right angles to it, along a, cost 13.36 meV per magnetic atom more, so K = 7.15 MJ/m³, to within about 0.56 from the k-points and their smearing.", "Orbital moments within atomic spheres, in second variation, with the spins along c and then along a, and positive where parallel to the atom's spin: Mn 0.045 and 0.052; I1 −0.014 and −0.011; I2 0.045 and 0.018 μB.", "The remaining notes are on the crystal's structure and ground state.", "The magnetic order is undecided, since the lowest states are too close to rank with confidence.", "The Mn ions lie on a symmetry axis and, by a rough count from the net moment, may have their d level partly filled. Uniform strains that split it led to no clearly lower state, but no run started from a Jahn–Teller distortion that alternates from ion to ion. So r²SCAN+U+rVV10 could have missed a gap that needs such a distortion, or an order of the orbitals or charges.", "The crystal comes out as a metal with its U, which suits insulators: a U favours moments, and an order of charges or orbitals that would open a gap can be missed.", "Spin–orbit coupling takes the ground state's density of states at the Fermi level from 0.54 to 0.41 per eV per atom."]}, "run_times": {"this_property": ["r²SCAN single point with force-theorem magnetic anisotropy, 2 runs (13 atoms, 108 k-points, spin-polarised): 4.0 min and 15 min (864-point k-mesh for the non-self-consistent bands) on 16 vCPUs (Intel Xeon).", "pymatgen, Ewald sums of magnetic dipoles: 1 s on 4 vCPUs (Intel Xeon).", "Together these used 5.0 vCPU-hours."]}}